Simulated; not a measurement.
{"formula": "RbK3(SeO4)2", "space_group": "P-3m1", "property": "spin–orbit splittings at the band edges", "method": {"name": "r²SCAN with spin–orbit coupling", "program": "dft", "known_error": "In our tests on 11 semiconductors with no atom heavier than tellurium, r²SCAN's split-off energies were typically 5% under the measured ones (in Carrier and Wei, arXiv:cond-mat/0403409), while its gaps are usually too narrow, and its spin splittings have had only one test against measurement (Sakano et al., arXiv:1205.3005)."}, "notes": ["The bands, and so the gap, were made self-consistent with spin–orbit coupling, with no atom moved.", "The crystal has an inversion, which with time reversal keeps every level twofold, so no band's spins are split.", "The remaining notes are on the crystal's structure and ground state.", "The gap in r²SCAN is typically 20 to 30% too narrow, by our tests."], "values": {"r²SCAN_gap_without_the_coupling_eV": 4.6, "r²SCAN_gap_with_the_coupling_eV": 4.6, "valence_top_at": "Γ", "conduction_bottom_at": "Γ", "valence_spin_splitting_meV": 0, "valence_spin_splitting_coefficient_α_eV_Å": 0, "conduction_spin_splitting_meV": 0, "conduction_spin_splitting_coefficient_α_eV_Å": 0}, "structure": {"cell": {"a": 6.026, "c": 8.307}, "sites": [["Rb", "1a", 0, 0, 0], ["K", "1b", 0, 0, 0.5], ["K", "2d", "1/3", "2/3", 0.2023], ["Se", "2d", "1/3", "2/3", 0.6982], ["O", "2d", "1/3", "2/3", 0.502], ["O", "6i", 0.1852, 0.8148, 0.7686]], "relaxed_in": "r²SCAN", "starting_structure": "a calculated one, made by putting other elements into a structure from the Materials Project or the Crystallography Open Database and relaxing it with the learned potential PET-OMat"}, "ground_state": {"method": "r²SCAN", "program": "dft", "energy_above_hull_meV_per_atom": 40, "magnetic_order": "none"}, "notes_on_the_results": {"notes": ["Without the coupling, neither edge is a threefold level that lies clear of the other bands, so no split-off energy is given."]}, "run_times": {"this_property": ["r²SCAN+SOC single point with band energies (14 atoms, 36 k-points, with a search for the band edges over many further k-points): 8 s on 16 vCPUs (AMD EPYC)."]}}